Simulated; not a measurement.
{"material": "YGa₂ on InP(110)", "family": "metallic compounds on III–V and II–VI semiconductors", "design": {"semiconductor": "InP", "face": "(110)", "contact": "YGa2"}, "name": "YGa₂ on InP(110)", "semiconductor": "InP", "semiconductor_face": "(110)", "contact": "YGa2", "contact_structure": "relaxed from COD 1523117", "contact_space_group": "P6/mmm", "spin": "none, so any magnetic order is left out", "terminating_element": null, "segregated_element": null, "method": "Periodic cells of alternating semiconductor and contact, each with two interfaces and its own orientation of the contact, which takes the strain. The learned potential PET-MAD chose each cell's endings and arrangement. Our DFT code then relaxed all but the semiconductor's middle in r²SCAN (PAW, 480 eV). A barrier joins r²SCAN's Fermi level to the bulk's HSE06 band edges through the electrostatic potential in that middle, with spin–orbit coupling in the valence edge. It and the interface energy are means of the cell's two interfaces. The interface energy is against the bulk semiconductor and the strained contact, whose strain energy is the learned potential's, at the chemical potentials given, which are in the middle of any range that is left free, and against the pure element for any added atoms. That with no reservoir has each cell at the potentials that favour it least, of those that the two crystals allow. A relaxation has settled once its forces are under 0.12 eV/Å and the next step promises under 0.03 eV, or once they are under 0.35 eV/Å and two steps have gained under 0.03 eV.", "check_against_measurements": {"summary": "This method failed its comparison with measurements on such contacts. Against 47 published barriers of cleanly laid contacts on III–V crystals, nearly all pure metals and two on an antimony-covered face, it was 0.30 eV off (root mean square), and 0.19 eV too low on average. The difference between two contacts on one crystal was 0.22 eV off, which is worse than the 0.17 eV of predicting none, though the difference between two semiconductors under one metal did beat that. These compounds, the ordered alloys and interface energies are unchecked. So these values are this method's, and aren't known to be a real contact's.", "properties": {}}, "notes": ["every interface is clean and at 0 K; the search lets the outer 3 to 4 Å of each crystal mix, which for a reactive metal can take up most or all of the contact, as that may be only 11 Å thick", "the search is short and can miss the lowest arrangement, and the barriers have no image lowering or band bending", "the k-mesh is shifted to leave out the zone's centre, so states at a band's very edge aren't sampled; a negative barrier means that the Fermi level lies in the band, and its size is rough", "VASP supplied the band edges' small steps from the k-mesh to the true extrema, and the spin–orbit shift"], "caution": "Some of these results are doubtful; see the notes after them.", "electron_barrier_eV": 0.2, "hole_barrier_eV": 1.14, "hse06_band_gap_eV": 1.34, "interface_energy_J_per_m2": -0.06, "interface_energy_with_no_reservoir_J_per_m2": 0.74, "values_are": "means over the cells", "cells_without_a_result": 0, "barrier_standard_error_eV": 0.11, "barrier_standard_error_is": "from the difference between a cell's two interfaces", "chemical_potentials_against_the_elements_eV": {"In": -0.38, "P": -0.38, "Y": -1.18, "Ga": -0.59}, "cells": [{"contact_face": "(10-10)", "contact_strains_percent": [-0.0, -4.9], "area_angstrom2": 98.6, "formula": "Ga36In44P51Y24", "electron_barrier_eV": 0.18, "hole_barrier_eV": 1.16, "interface_energy_J_per_m2": -0.1, "rough_electron_barriers_at_the_semiconductors_upper_and_lower_faces_from_the_field_in_its_middle_eV": [0.32, 0.03], "k_mesh": [4, 2, 1], "largest_force_eV_per_angstrom": 0.068, "relaxation_settled": true, "thickest_mixed_layer_angstrom": 0.0, "contact_atoms": 60, "contact_atoms_over_3.6_angstrom_from_the_semiconductors": 41, "structure_from_the_learned_potential": {"lattice_angstrom": [[8.349, 0.0, 0.0], [0.0, 11.807, 0.0], [2.068, -4.224, 37.642]], "species": ["Ga", "Ga", "Ga", "Ga", "Ga", "Ga", "Ga", "Ga", "Ga", "Ga", "Ga", "Ga", "Y", "Y", "Y", "Y", "Y", "Y", "P", "P", "P", "P", "P", "P", "In", "In", "P", "P", "In", "In", "In", "In", "P", "P", "P", "P", "In", "In", "In", "In", "In", "In", "P", "P", "P", "P", "In", "In", "In", "In", "P", "P", "P", "P", "In", "In", "In", "In", "P", "P", "P", "P", "In", "In", "In", "In", "P", "P", "P", "P", "In", "In", "In", "In", "P", "P", "P", "P", "In", "In", "In", "In", "P", "P", "P", "P", "In", "In", "In", "In", "P", "P", "P", "P", "In", "In", "P", "P", "P", "P", "In", "In", "In", "In", "P", "P", "In", "In", "P", "P", "P", "P", "P", "Y", "Y", "Y", "Y", "Y", "Y", "Ga", "Ga", "Ga", "Ga", "Ga", "Ga", "Ga", "Ga", "Ga", "Ga", "Ga", "Ga", "Y", "Y", "Y", "Y", "Y", "Y", "Ga", "Ga", "Ga", "Ga", "Ga", "Ga", "Ga", "Ga", "Ga", "Ga", "Ga", "Ga", "Y", "Y", "Y", "Y", "Y", "Y"], "cartesian_positions_angstrom": [[8.36, 6.806, -14.837], [4.186, 6.802, -14.828], [4.18, 2.472, -14.736], [8.354, 2.475, -14.744], [8.354, 10.432, -14.77], [4.18, 10.436, -14.757], [6.27, 3.197, -13.632], [2.092, 3.197, -13.632], [6.276, 6.318, -13.644], [2.097, 6.318, -13.644], [6.27, 10.464, -13.421], [2.09, 10.464, -13.421], [8.356, 8.485, -12.316], [4.182, 8.484, -12.315], [8.354, 0.587, -12.268], [4.179, 0.587, -12.264], [4.178, 4.653, -11.839], [8.353, 4.653, -11.834], [6.265, 2.29, -11.462], [2.089, 2.291, -11.462], [6.267, 6.71, -11.319], [2.091, 6.71, -11.32], [4.181, 10.366, -9.855], [8.355, 10.366, -9.854], [6.268, 8.884, -9.483], [2.093, 8.884, -9.483], [4.184, 4.494, -9.133], [8.359, 4.494, -9.13], [2.097, 3.121, -8.993], [6.271, 3.121, -8.994], [4.18, 11.643, -7.429], [8.354, 11.642, -7.429], [6.265, 7.491, -7.347], [2.091, 7.491, -7.347], [6.268, 1.302, -7.279], [2.094, 1.302, -7.279], [4.177, 6.041, -7.197], [8.351, 6.042, -7.196], [2.087, 2.952, -5.218], [2.087, 8.855, -5.218], [6.262, 2.952, -5.218], [6.262, 8.855, -5.218], [0.0, 10.331, -5.218], [0.0, 4.428, -5.218], [4.174, 10.331, -5.218], [4.174, 4.428, -5.218], [4.174, 5.904, -3.131], [4.174, 0.0, -3.131], [0.0, 5.904, -3.131], [0.0, 0.0, -3.131], [2.087, 1.476, -3.131], [2.087, 7.38, -3.131], [6.262, 1.476, -3.131], [6.262, 7.38, -3.131], [6.262, 8.855, -1.044], [6.262, 2.952, -1.044], [2.087, 8.855, -1.044], [2.087, 2.952, -1.044], [4.174, 4.428, -1.044], [4.174, 10.331, -1.044], [0.0, 4.428, -1.044], [0.0, 10.331, -1.044], [0.0, 0.0, 1.044], [0.0, 5.904, 1.044], [4.174, 0.0, 1.044], [4.174, 5.904, 1.044], [6.262, 7.38, 1.044], [6.262, 1.476, 1.044], [2.087, 7.38, 1.044], [2.087, 1.476, 1.044], [2.087, 2.952, 3.131], [2.087, 8.855, 3.131], [6.262, 2.952, 3.131], [6.262, 8.855, 3.131], [0.0, 10.331, 3.131], [0.0, 4.428, 3.131], [4.174, 10.331, 3.131], [4.174, 4.428, 3.131], [4.174, 5.904, 5.218], [4.174, 0.0, 5.218], [0.0, 5.904, 5.218], [0.0, 0.0, 5.218], [2.087, 1.476, 5.218], [2.087, 7.38, 5.218], [6.262, 1.476, 5.218], [6.262, 7.38, 5.218], [2.078, 8.906, 7.254], [6.254, 8.918, 7.261], [6.257, 2.924, 7.296], [2.083, 2.922, 7.305], [8.344, 4.423, 7.31], [4.173, 4.424, 7.31], [4.158, 10.362, 7.346], [0.002, 10.364, 7.346], [4.211, 6.066, 9.277], [8.287, 6.066, 9.278], [2.076, 7.46, 9.347], [6.252, 1.313, 9.343], [6.251, 7.561, 9.389], [2.077, 1.379, 9.402], [4.155, 11.676, 9.57], [-0.002, 11.676, 9.571], [2.075, 3.268, 11.064], [6.247, 3.11, 11.071], [8.266, 4.584, 11.307], [4.23, 4.587, 11.31], [2.074, 8.914, 11.417], [6.249, 8.65, 11.764], [8.33, 10.32, 11.855], [4.169, 10.318, 11.855], [2.072, 6.537, 13.321], [6.24, 1.961, 13.383], [2.067, 2.063, 13.399], [0.132, 4.312, 14.028], [4.014, 4.309, 14.028], [0.001, 0.331, 14.194], [4.138, 0.329, 14.193], [8.323, 8.288, 14.213], [4.173, 8.287, 14.216], [6.246, 6.111, 15.126], [6.247, 10.179, 15.374], [2.072, 10.183, 15.387], [6.248, 2.877, 15.532], [2.075, 6.238, 15.626], [2.075, 2.624, 15.665], [8.223, 6.381, 16.665], [4.272, 6.384, 16.67], [4.161, 10.211, 16.711], [8.331, 10.212, 16.711], [8.286, 2.148, 16.724], [4.21, 2.146, 16.725], [2.076, 8.276, 17.931], [6.251, 8.263, 17.909], [2.076, 0.354, 17.961], [6.251, 0.332, 17.989], [2.075, 4.365, 18.0], [6.252, 4.353, 18.024], [8.325, 6.299, 19.141], [4.172, 6.297, 19.143], [8.332, 10.13, 19.184], [4.168, 10.13, 19.184], [8.334, 2.488, 19.146], [4.166, 2.49, 19.146], [2.073, 6.354, 20.398], [6.248, 6.353, 20.423], [2.075, 10.261, 20.438], [6.25, 10.261, 20.452], [2.075, 2.263, 20.378], [6.249, 2.256, 20.394], [4.162, 8.236, 21.704], [8.338, 8.236, 21.704], [4.161, 0.387, 21.493], [8.343, 0.387, 21.493], [4.167, 4.349, 21.589], [8.336, 4.349, 21.589]]}, "structure_relaxed_in_r2scan": {"lattice_angstrom": [[8.349, 0.0, 0.0], [0.0, 11.807, 0.0], [2.071, -4.256, 37.634]], "species": ["Ga", "Ga", "Ga", "Ga", "Ga", "Ga", "Ga", "Ga", "Ga", "Ga", "Ga", "Ga", "Y", "Y", "Y", "Y", "Y", "Y", "P", "P", "P", "P", "P", "P", "In", "In", "P", "P", "In", "In", "In", "In", "P", "P", "P", "P", "In", "In", "In", "In", "In", "In", "P", "P", "P", "P", "In", "In", "In", "In", "P", "P", "P", "P", "In", "In", "In", "In", "P", "P", "P", "P", "In", "In", "In", "In", "P", "P", "P", "P", "In", "In", "In", "In", "P", "P", "P", "P", "In", "In", "In", "In", "P", "P", "P", "P", "In", "In", "In", "In", "P", "P", "P", "P", "In", "In", "P", "P", "P", "P", "In", "In", "In", "In", "P", "P", "In", "In", "P", "P", "P", "P", "P", "Y", "Y", "Y", "Y", "Y", "Y", "Ga", "Ga", "Ga", "Ga", "Ga", "Ga", "Ga", "Ga", "Ga", "Ga", "Ga", "Ga", "Y", "Y", "Y", "Y", "Y", "Y", "Ga", "Ga", "Ga", "Ga", "Ga", "Ga", "Ga", "Ga", "Ga", "Ga", "Ga", "Ga", "Y", "Y", "Y", "Y", "Y", "Y"], "cartesian_positions_angstrom": [[8.353, 6.784, -14.823], [4.179, 6.777, -14.816], [4.179, 2.483, -14.74], [8.354, 2.48, -14.74], [8.354, 10.58, -14.73], [4.179, 10.551, -14.744], [6.268, 3.157, -13.628], [2.09, 3.157, -13.628], [6.266, 6.322, -13.634], [2.091, 6.323, -13.634], [6.265, 10.441, -13.391], [2.092, 10.441, -13.391], [8.353, 8.487, -12.371], [4.179, 8.49, -12.365], [8.352, 0.584, -12.219], [4.178, 0.584, -12.229], [4.179, 4.67, -11.872], [8.353, 4.672, -11.87], [6.262, 2.29, -11.447], [2.092, 2.29, -11.447], [6.265, 6.732, -11.3], [2.091, 6.732, -11.3], [4.177, 10.377, -9.847], [8.352, 10.38, -9.844], [6.265, 8.871, -9.502], [2.089, 8.871, -9.502], [4.18, 4.499, -9.145], [8.354, 4.5, -9.143], [2.092, 3.131, -8.991], [6.267, 3.131, -8.991], [4.177, 11.64, -7.451], [8.352, 11.64, -7.45], [6.264, 7.492, -7.339], [2.089, 7.492, -7.339], [6.265, 1.306, -7.264], [2.09, 1.306, -7.264], [4.176, 6.04, -7.217], [8.351, 6.041, -7.216], [2.087, 2.952, -5.218], [2.087, 8.855, -5.218], [6.262, 2.952, -5.218], [6.262, 8.855, -5.218], [0.0, 10.331, -5.218], [0.0, 4.428, -5.218], [4.174, 10.331, -5.218], [4.174, 4.428, -5.218], [4.174, 5.904, -3.131], [4.174, 0.0, -3.131], [0.0, 5.904, -3.131], [0.0, 0.0, -3.131], [2.087, 1.476, -3.131], [2.087, 7.38, -3.131], [6.262, 1.476, -3.131], [6.262, 7.38, -3.131], [6.262, 8.855, -1.044], [6.262, 2.952, -1.044], [2.087, 8.855, -1.044], [2.087, 2.952, -1.044], [4.174, 4.428, -1.044], [4.174, 10.331, -1.044], [0.0, 4.428, -1.044], [0.0, 10.331, -1.044], [0.0, 0.0, 1.044], [0.0, 5.904, 1.044], [4.174, 0.0, 1.044], [4.174, 5.904, 1.044], [6.262, 7.38, 1.044], [6.262, 1.476, 1.044], [2.087, 7.38, 1.044], [2.087, 1.476, 1.044], [2.087, 2.952, 3.131], [2.087, 8.855, 3.131], [6.262, 2.952, 3.131], [6.262, 8.855, 3.131], [0.0, 10.331, 3.131], [0.0, 4.428, 3.131], [4.174, 10.331, 3.131], [4.174, 4.428, 3.131], [4.174, 5.904, 5.218], [4.174, 0.0, 5.218], [0.0, 5.904, 5.218], [0.0, 0.0, 5.218], [2.087, 1.476, 5.218], [2.087, 7.38, 5.218], [6.262, 1.476, 5.218], [6.262, 7.38, 5.218], [2.081, 8.903, 7.269], [6.256, 8.914, 7.276], [6.258, 2.918, 7.316], [2.083, 2.922, 7.32], [8.342, 4.425, 7.306], [4.173, 4.425, 7.306], [4.16, 10.361, 7.334], [0.003, 10.361, 7.334], [4.216, 6.067, 9.287], [8.29, 6.067, 9.286], [2.078, 7.462, 9.361], [6.254, 1.301, 9.341], [6.253, 7.565, 9.407], [2.079, 1.372, 9.387], [4.156, 11.664, 9.575], [0.002, 11.664, 9.575], [2.077, 3.263, 11.062], [6.25, 3.107, 11.074], [8.271, 4.576, 11.293], [4.231, 4.578, 11.294], [2.076, 8.917, 11.456], [6.251, 8.668, 11.794], [8.334, 10.346, 11.851], [4.168, 10.346, 11.851], [2.074, 6.536, 13.307], [6.247, 2.001, 13.414], [2.073, 2.096, 13.414], [0.134, 4.319, 14.012], [4.015, 4.317, 14.013], [0.008, 0.333, 14.184], [4.138, 0.331, 14.183], [8.313, 8.277, 14.242], [4.186, 8.277, 14.242], [6.248, 6.046, 15.232], [6.249, 10.194, 15.36], [2.074, 10.202, 15.352], [6.249, 2.911, 15.569], [2.074, 6.171, 15.616], [2.074, 2.635, 15.686], [8.248, 6.413, 16.7], [4.249, 6.414, 16.7], [4.161, 10.205, 16.702], [8.337, 10.205, 16.702], [8.288, 2.163, 16.731], [4.21, 2.162, 16.731], [2.075, 8.265, 17.951], [6.249, 8.25, 17.92], [2.074, 0.356, 17.957], [6.249, 0.356, 17.985], [2.076, 4.376, 18.043], [6.249, 4.367, 18.09], [8.34, 6.335, 19.162], [4.159, 6.335, 19.163], [8.334, 10.167, 19.166], [4.164, 10.167, 19.165], [8.334, 2.428, 19.16], [4.164, 2.428, 19.16], [2.075, 6.314, 20.435], [6.249, 6.329, 20.432], [2.075, 10.244, 20.437], [6.249, 10.213, 20.438], [2.075, 2.312, 20.392], [6.249, 2.294, 20.398], [4.161, 8.252, 21.64], [8.339, 8.252, 21.64], [4.163, 0.37, 21.474], [8.336, 0.37, 21.474], [4.161, 4.346, 21.597], [8.338, 4.346, 21.597]]}}, {"contact_face": "(10-10)", "contact_strains_percent": [0.9, -5.7], "area_angstrom2": 98.6, "formula": "Ga36In42P50Y24", "electron_barrier_eV": 0.22, "hole_barrier_eV": 1.12, "interface_energy_J_per_m2": -0.02, "rough_electron_barriers_at_the_semiconductors_upper_and_lower_faces_from_the_field_in_its_middle_eV": [0.39, 0.06], "k_mesh": [4, 2, 1], "largest_force_eV_per_angstrom": 0.089, "relaxation_settled": true, "thickest_mixed_layer_angstrom": 0.0, "contact_atoms": 60, "contact_atoms_over_3.6_angstrom_from_the_semiconductors": 37, "structure_from_the_learned_potential": {"lattice_angstrom": [[8.349, 0.0, 0.0], [0.0, 11.807, 0.0], [-1.969, 1.634, 36.552]], "species": ["Ga", "Ga", "Ga", "Ga", "Ga", "Ga", "Ga", "Ga", "Ga", "Ga", "Ga", "Ga", "Y", "Y", "Y", "Y", "Y", "P", "P", "P", "Y", "P", "P", "P", "In", "In", "P", "P", "P", "P", "In", "In", "In", "P", "P", "P", "In", "In", "In", "In", "P", "In", "In", "In", "In", "P", "P", "P", "P", "In", "In", "In", "In", "P", "P", "P", "P", "In", "In", "In", "In", "P", "P", "P", "P", "In", "In", "In", "In", "P", "P", "P", "P", "In", "In", "In", "In", "P", "P", "P", "P", "In", "In", "In", "In", "P", "P", "P", "P", "In", "P", "P", "P", "In", "In", "P", "In", "In", "In", "P", "P", "In", "In", "P", "P", "In", "P", "P", "P", "P", "Y", "Y", "Y", "Y", "Y", "Y", "Ga", "Ga", "Ga", "Ga", "Ga", "Ga", "Ga", "Ga", "Ga", "Ga", "Ga", "Ga", "Y", "Y", "Y", "Y", "Y", "Y", "Ga", "Ga", "Ga", "Ga", "Ga", "Ga", "Ga", "Ga", "Ga", "Ga", "Ga", "Ga", "Y", "Y", "Y", "Y", "Y", "Y"], "cartesian_positions_angstrom": [[6.224, 7.724, -15.629], [2.171, 7.728, -15.608], [2.444, 11.753, -15.396], [5.973, 3.586, -15.514], [6.009, 11.743, -15.43], [2.464, 3.583, -15.494], [6.649, 5.635, -14.499], [1.552, 9.752, -14.406], [6.863, 9.741, -14.419], [6.998, 1.807, -14.151], [1.422, 1.808, -14.134], [1.791, 5.633, -14.482], [4.202, 7.708, -13.284], [8.365, 3.877, -12.143], [8.373, 7.583, -12.911], [4.195, 3.714, -12.816], [4.181, 11.461, -12.332], [2.15, 9.452, -12.155], [6.213, 5.717, -12.232], [6.236, 9.461, -12.174], [8.36, 11.45, -12.018], [6.225, 1.705, -11.846], [2.158, 1.702, -11.827], [2.177, 5.717, -12.212], [4.204, 6.579, -10.477], [6.35, 2.916, -9.35], [4.177, 10.66, -9.513], [4.194, 4.266, -9.339], [0.015, 4.443, -9.456], [-0.01, 10.486, -9.387], [2.036, 2.921, -9.346], [6.177, 9.12, -9.342], [2.155, 9.145, -9.338], [6.26, 7.408, -7.385], [6.273, 1.459, -7.289], [2.105, 7.411, -7.395], [4.181, 5.895, -7.257], [8.357, 5.92, -7.323], [4.182, 0.023, -7.275], [8.354, 11.818, -7.254], [2.089, 1.458, -7.29], [2.087, 2.952, -5.218], [2.087, 8.855, -5.218], [6.262, 2.952, -5.218], [6.262, 8.855, -5.218], [0.0, 10.331, -5.218], [0.0, 4.428, -5.218], [4.174, 10.331, -5.218], [4.174, 4.428, -5.218], [4.174, 5.904, -3.131], [4.174, 0.0, -3.131], [0.0, 5.904, -3.131], [0.0, 0.0, -3.131], [2.087, 1.476, -3.131], [2.087, 7.38, -3.131], [6.262, 1.476, -3.131], [6.262, 7.38, -3.131], [6.262, 8.855, -1.044], [6.262, 2.952, -1.044], [2.087, 8.855, -1.044], [2.087, 2.952, -1.044], [4.174, 4.428, -1.044], [4.174, 10.331, -1.044], [0.0, 4.428, -1.044], [0.0, 10.331, -1.044], [0.0, 0.0, 1.044], [0.0, 5.904, 1.044], [4.174, 0.0, 1.044], [4.174, 5.904, 1.044], [6.262, 7.38, 1.044], [6.262, 1.476, 1.044], [2.087, 7.38, 1.044], [2.087, 1.476, 1.044], [2.087, 2.952, 3.131], [2.087, 8.855, 3.131], [6.262, 2.952, 3.131], [6.262, 8.855, 3.131], [0.0, 10.331, 3.131], [0.0, 4.428, 3.131], [4.174, 10.331, 3.131], [4.174, 4.428, 3.131], [4.174, 5.904, 5.218], [4.174, 0.0, 5.218], [0.0, 5.904, 5.218], [0.0, 0.0, 5.218], [2.087, 1.476, 5.218], [2.087, 7.38, 5.218], [6.262, 1.476, 5.218], [6.262, 7.38, 5.218], [1.991, 8.911, 7.19], [8.34, 4.323, 7.216], [4.151, 10.284, 7.26], [4.254, 4.319, 7.257], [6.295, 8.922, 7.287], [2.127, 2.951, 7.331], [8.338, 10.479, 7.385], [6.305, 2.775, 7.471], [0.021, 6.066, 9.006], [4.186, 6.075, 9.051], [2.106, 7.474, 9.28], [6.29, 7.432, 9.298], [0.373, 0.024, 9.621], [3.328, 10.639, 9.641], [1.84, 2.252, 9.782], [6.558, 1.713, 9.898], [4.12, 1.422, 10.599], [4.321, 5.023, 11.442], [0.068, 9.403, 11.5], [0.11, 5.228, 11.511], [4.38, 9.164, 11.558], [2.079, 7.394, 12.112], [6.364, 7.316, 12.113], [6.314, 11.208, 12.296], [6.415, 3.389, 12.288], [2.091, 3.458, 12.341], [2.12, 11.189, 12.483], [0.036, 1.398, 13.334], [4.151, 1.462, 13.394], [3.936, 5.446, 13.682], [8.157, 9.326, 13.782], [3.942, 9.308, 13.807], [8.167, 5.396, 13.791], [4.458, 3.388, 14.812], [4.463, 11.377, 14.849], [0.198, 3.296, 14.845], [0.214, 11.382, 14.902], [4.621, 7.337, 14.92], [0.396, 7.358, 14.935], [2.212, 5.326, 16.113], [2.223, 1.452, 16.034], [2.205, 9.353, 16.163], [6.394, 5.34, 16.184], [6.399, 1.453, 16.101], [6.393, 9.352, 16.162], [4.227, 3.377, 17.236], [4.184, 11.339, 17.271], [4.135, 7.309, 17.291], [0.087, 3.38, 17.271], [0.085, 11.336, 17.304], [0.048, 7.325, 17.311], [4.419, 5.341, 18.613], [4.424, 1.46, 18.66], [4.415, 9.325, 18.515], [0.184, 5.349, 18.626], [0.149, 1.458, 18.689], [0.228, 9.33, 18.548], [2.252, 7.362, 19.748], [2.254, 3.382, 19.524], [2.251, 11.306, 19.753], [6.42, 7.358, 19.624], [6.425, 3.414, 19.703], [6.418, 11.262, 19.595]]}, "structure_relaxed_in_r2scan": {"lattice_angstrom": [[8.349, 0.0, 0.0], [0.0, 11.807, 0.0], [-2.091, 1.67, 36.523]], "species": ["Ga", "Ga", "Ga", "Ga", "Ga", "Ga", "Ga", "Ga", "Ga", "Ga", "Ga", "Ga", "Y", "Y", "Y", "Y", "Y", "P", "P", "P", "Y", "P", "P", "P", "In", "In", "P", "P", "P", "P", "In", "In", "In", "P", "P", "P", "In", "In", "In", "In", "P", "In", "In", "In", "In", "P", "P", "P", "P", "In", "In", "In", "In", "P", "P", "P", "P", "In", "In", "In", "In", "P", "P", "P", "P", "In", "In", "In", "In", "P", "P", "P", "P", "In", "In", "In", "In", "P", "P", "P", "P", "In", "In", "In", "In", "P", "P", "P", "P", "In", "P", "P", "P", "In", "In", "P", "In", "In", "In", "P", "P", "In", "In", "P", "P", "In", "P", "P", "P", "P", "Y", "Y", "Y", "Y", "Y", "Y", "Ga", "Ga", "Ga", "Ga", "Ga", "Ga", "Ga", "Ga", "Ga", "Ga", "Ga", "Ga", "Y", "Y", "Y", "Y", "Y", "Y", "Ga", "Ga", "Ga", "Ga", "Ga", "Ga", "Ga", "Ga", "Ga", "Ga", "Ga", "Ga", "Y", "Y", "Y", "Y", "Y", "Y"], "cartesian_positions_angstrom": [[6.218, 7.712, -15.569], [2.171, 7.706, -15.558], [2.415, 11.708, -15.367], [5.972, 3.581, -15.441], [5.966, 11.718, -15.382], [2.402, 3.579, -15.448], [6.465, 5.644, -14.412], [1.572, 9.72, -14.364], [6.796, 9.725, -14.366], [6.922, 1.783, -14.076], [1.467, 1.778, -14.079], [1.865, 5.633, -14.41], [4.179, 7.695, -13.238], [8.362, 3.905, -12.238], [8.354, 7.574, -12.958], [4.185, 3.728, -12.754], [4.166, 11.479, -12.297], [2.126, 9.444, -12.106], [6.203, 5.737, -12.124], [6.221, 9.448, -12.119], [8.349, 11.452, -12.096], [6.21, 1.69, -11.772], [2.14, 1.695, -11.764], [2.168, 5.738, -12.124], [4.199, 6.61, -10.404], [6.342, 2.924, -9.356], [4.163, 10.681, -9.494], [4.176, 4.263, -9.326], [-0.001, 4.442, -9.494], [-0.022, 10.505, -9.41], [2.007, 2.929, -9.355], [6.168, 9.15, -9.307], [2.141, 9.172, -9.301], [6.256, 7.401, -7.378], [6.272, 1.47, -7.277], [2.093, 7.404, -7.386], [4.174, 5.882, -7.265], [8.35, 5.893, -7.36], [4.173, 0.049, -7.271], [8.346, 11.819, -7.272], [2.073, 1.47, -7.278], [2.087, 2.952, -5.218], [2.087, 8.855, -5.218], [6.262, 2.952, -5.218], [6.262, 8.855, -5.218], [0.0, 10.331, -5.218], [0.0, 4.428, -5.218], [4.174, 10.331, -5.218], [4.174, 4.428, -5.218], [4.174, 5.904, -3.131], [4.174, 0.0, -3.131], [0.0, 5.904, -3.131], [0.0, 0.0, -3.131], [2.087, 1.476, -3.131], [2.087, 7.38, -3.131], [6.262, 1.476, -3.131], [6.262, 7.38, -3.131], [6.262, 8.855, -1.044], [6.262, 2.952, -1.044], [2.087, 8.855, -1.044], [2.087, 2.952, -1.044], [4.174, 4.428, -1.044], [4.174, 10.331, -1.044], [0.0, 4.428, -1.044], [0.0, 10.331, -1.044], [0.0, 0.0, 1.044], [0.0, 5.904, 1.044], [4.174, 0.0, 1.044], [4.174, 5.904, 1.044], [6.262, 7.38, 1.044], [6.262, 1.476, 1.044], [2.087, 7.38, 1.044], [2.087, 1.476, 1.044], [2.087, 2.952, 3.131], [2.087, 8.855, 3.131], [6.262, 2.952, 3.131], [6.262, 8.855, 3.131], [0.0, 10.331, 3.131], [0.0, 4.428, 3.131], [4.174, 10.331, 3.131], [4.174, 4.428, 3.131], [4.174, 5.904, 5.218], [4.174, 0.0, 5.218], [0.0, 5.904, 5.218], [0.0, 0.0, 5.218], [2.087, 1.476, 5.218], [2.087, 7.38, 5.218], [6.262, 1.476, 5.218], [6.262, 7.38, 5.218], [2.025, 8.926, 7.194], [8.356, 4.324, 7.21], [4.174, 10.311, 7.273], [4.266, 4.33, 7.241], [6.318, 8.943, 7.289], [2.143, 2.954, 7.339], [8.358, 10.496, 7.394], [6.311, 2.794, 7.463], [0.086, 6.088, 8.99], [4.268, 6.119, 9.012], [2.164, 7.477, 9.27], [6.359, 7.461, 9.308], [0.366, 0.078, 9.657], [3.291, 10.672, 9.632], [1.922, 2.256, 9.795], [6.589, 1.807, 9.893], [4.179, 1.372, 10.641], [4.228, 5.1, 11.44], [0.05, 9.38, 11.473], [0.048, 5.246, 11.494], [4.323, 9.135, 11.519], [2.128, 7.364, 12.135], [6.384, 7.349, 12.147], [6.331, 11.17, 12.344], [6.388, 3.447, 12.273], [2.107, 3.473, 12.323], [2.155, 11.17, 12.46], [0.086, 1.395, 13.294], [4.308, 1.475, 13.389], [4.371, 5.423, 13.713], [8.437, 9.327, 13.761], [4.278, 9.342, 13.787], [8.528, 5.39, 13.784], [4.145, 3.366, 14.852], [4.165, 11.412, 14.863], [-0.017, 3.274, 14.833], [-0.031, 11.404, 14.888], [4.081, 7.353, 14.968], [-0.119, 7.356, 14.981], [2.107, 5.326, 16.142], [2.107, 1.462, 16.091], [2.1, 9.353, 16.141], [6.29, 5.348, 16.148], [6.278, 1.462, 16.097], [6.286, 9.355, 16.17], [4.224, 3.394, 17.279], [4.213, 11.335, 17.28], [4.239, 7.321, 17.332], [0.055, 3.398, 17.277], [0.07, 11.343, 17.309], [0.124, 7.324, 17.346], [4.198, 5.352, 18.655], [4.227, 1.462, 18.68], [4.143, 9.332, 18.553], [-0.086, 5.352, 18.658], [-0.088, 1.475, 18.698], [-0.05, 9.333, 18.569], [2.095, 7.362, 19.786], [2.091, 3.402, 19.596], [2.089, 11.318, 19.738], [6.264, 7.366, 19.721], [6.259, 3.416, 19.754], [6.261, 11.272, 19.644]]}}], "notes_on_the_results": {"notes": ["in cells 1 and 2 the two interfaces together are rich in the semiconductor's anions, as the search could choose among a face's endings and add atoms; a real contact with fewer to draw on could have another barrier", "at electron barriers under 0.09 eV the Fermi level is inside r²SCAN's own conduction band, whose electrons may hold the barrier up", "a negative interface energy may mean that the two crystals gain by reacting, or may come from where a free chemical potential was put in its range. The barrier is that of the arrangements found, and another search could give a different one", "the search could add or remove atoms at the chemical potentials given, as if from a reservoir, and the interface energy includes what that gained; had the two crystals been their only source, with pure elements left over, the same cells would give 0.74 J/m², or less if those elements reacted in turn"]}, "run_times": ["structure search with the learned potential PET-MAD, 4 runs (126 to 156 atoms): 629 to 704 s each on 16 vCPUs (AMD EPYC).", "r²SCAN relaxation in our DFT code, 2 runs (152 to 155 atoms): 157 to 374 s each on 16 vCPUs (Intel Xeon).", "r²SCAN single point in our DFT code (155 atoms): 625 s on 16 vCPUs (AMD EPYC).", "r²SCAN single point in our DFT code (152 atoms): 140 s on 16 vCPUs (AMD EPYC)."]}